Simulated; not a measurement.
{"formula": "YF3", "space_group": "P6_3/m", "property": "band gap under pressure", "method": {"name": "r²SCAN, from cells of slightly less and more volume with the shape and atoms relaxed, at 0 K", "program": "dft", "known_error": "In our tests of r²SCAN on nine mostly stiff crystals without moments, the gap's dE/d ln V was on average 1.0 eV from the measured one and its dE/dP 7 meV per GPa, though a soft crystal's error per GPa can be many times that."}, "notes": ["The remaining notes are on the crystal's structure and ground state.", "The gap of a halide in r²SCAN is typically 25 to 35% too narrow, by our tests."], "values": {"gap_slope_with_pressure_meV_per_GPa": 43.8, "gap_slope_with_log_volume_eV": -3.23, "least_direct_gap_slope_with_log_volume_eV": -2.62, "hydrostatic_bulk_modulus_GPa": 73.7}, "structure": {"cell": {"a": 5.872, "c": 3.576}, "sites": [["Y", "2c", "1/3", "2/3", 0.25], ["F", "6h", 0.4053, 0.0855, 0.25]], "relaxed_in": "r²SCAN", "starting_structure": "a calculated one from the Open Quantum Materials Database"}, "ground_state": {"method": "r²SCAN", "program": "dft", "energy_above_hull_meV_per_atom": 18, "band_gap_eV": 8.91, "magnetic_order": "none"}, "notes_on_the_results": {"notes": ["With 2% less and more volume (steps of 0.02 in ln V), and the shape and atoms relaxed, the pressure changes by +1.53 and −1.42 GPa, which is a bulk modulus of 73.7 GPa. Each 1% of volume changes a by 0.42% and c by 0.16%.", "The r²SCAN gap changes by +64 meV when squeezed and by −65 meV when stretched, so dE/d ln V is −3.23 eV and dE/dP is 43.8 meV per GPa.", "The least direct gap changes by +50 meV when squeezed and by −55 meV when stretched, so its dE/d ln V is −2.62 eV and its dE/dP is 35.6 meV per GPa.", "The remaining notes are on the crystal's structure and ground state.", "The crystal lies 18 meV per atom above another structure of this formula, a measured one (COD 4124705) in space group Pnma."]}, "run_times": {"this_property": ["r²SCAN relaxation in a fixed cell, 5 runs (8 atoms, 539 k-points): from 4 s (1 step) to 8 s (4 steps) on 16 vCPUs (AMD EPYC), summing to 30 s.", "r²SCAN single point with band energies, 3 runs (8 atoms, 112 k-points, bands at 54 k-points): 7 to 12 s each on 4 vCPUs (AMD EPYC), summing to 28 s.", "Together these used 9.9 vCPU-minutes."]}}